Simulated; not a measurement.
{"formula": "Ta6CoRu5", "space_group": "C2/m", "property": "Bader charges", "method": {"name": "r²SCAN, with Bader's analysis of the density", "program": "our DFT code", "known_error": "In our tests on over 100 crystals, our DFT code's and VASP's mean charges of an element differed by 0.01 e in the median, and by about 0.3 e at most, in perchlorates, where our DFT code's match a calculation with all the electrons."}, "notes": ["Sites are numbered by element in the order of the structure's list, and are given only where an element's atoms differ by 0.05 e or more.", "A Bader charge is not an oxidation state: in a salt it's usually smaller, and in an alloy it also counts how the atoms share the space.", "Our own script averages the atoms' charges, and gives any maximum of the density on a bond between two like atoms of a non-metal or metalloid to those atoms.", "Electrons between the atoms, as in an electride, count as an atom's unless the density has a maximum there.", "The values leave out spin–orbit coupling.", "The remaining notes are on the crystal's structure and ground state.", "r²SCAN puts the magnetic metals Cr, Fe and Co too low in energy beside many of their compounds, so one that has been made can seem unstable, most of all where that element is among its competing phases.", "r²SCAN can give a metal moments that are too large, or that the real one lacks, and can choose the wrong order."], "structure": {"cell": {"a": 14.318, "b": 4.313, "c": 6.858, "beta": 118.16}, "sites": [["Ta", "4i", 0.159, 0, 0.4091], ["Ta", "4i", 0.1779, 0, 0.9296], ["Ta", "4i", 0.4801, 0, 0.2285], ["Co", "2a", 0, 0, 0], ["Ru", "2c", 0, 0, 0.5], ["Ru", "4i", 0.3336, 0, 0.3627], ["Ru", "4i", 0.3362, 0, 0.8056]], "relaxed_in": "r²SCAN", "starting_structure": "a calculated one from the Alexandria database"}, "values": {"mean_charges_e": {"Ta": 1.12, "Co": -0.58, "Ru": -1.23}, "charges_of_unlike_sites_e": {"Ta1": 1.27, "Ta2": 0.95, "Ta3": 1.14, "Ru1": -1.27, "Ru2": -1.16, "Ru3": -1.28}, "mean_basin_volumes_Å3": {"Ta": 13.7, "Co": 14.0, "Ru": 18.1}}, "ground_state": {"method": "r²SCAN", "program": "our DFT code", "energy_above_hull_meV_per_atom": 34, "magnetic_order": "antiferromagnetic"}, "run_times": {"this_property": ["Our DFT code, r²SCAN single point with Bader charges (24 atoms, 225 k-points, spin-polarised): 1.9 min on 16 vCPUs (AMD EPYC)."]}}